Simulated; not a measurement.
{"formula": "AuSbO3", "space_group": "C2/m", "property": "point defect", "of": {"defect": "interstitial O"}, "method": {"name": "r²SCAN supercell at one k-point, searched from several starting structures in PBEsol, corrected for its size, and set against HSE06's band edges", "program": "VASP 6.6.1, with our DFT code for the band edges and the permittivity, and pydefect 0.10.1 for the correction", "known_error": "This sort of defect wasn't checked systematically, but donors' levels deeper than 0.1 eV were 0.4 eV from measured ones on average, and anion vacancies' 0.6 eV; formation energies were 0.5 eV off for Schottky and Frenkel pairs, nearly all in halides, and a like calculation of neutral oxygen vacancies was 0.8 eV off; those tests had no host whose gap r²SCAN closes."}, "notes": ["Charges from 0 to −2 were calculated, in a supercell of 60 atoms whose images lie 9.5 Å apart. There, at one mean-value k-point, away from Γ, VASP relaxed ten defect structures with PBEsol, and then, with r²SCAN, the best at each charge that the defect held. A relaxation stops, often at its first step in the second functional, once it is predicted to gain under 4 meV more in the first or 8 meV in the second, and that gain is counted. One that runs out of steps may have up to 50 meV left. The size correction (after Kumagai and Oba) uses a static permittivity of 5.7 to 7.8 by axis, from our DFT code's perturbation theory with r²SCAN. That functional gives this crystal next to no gap, so the permittivity is a rough one, from a coarse k-mesh that avoids the points of high symmetry, and with the response to a field in HSE06.", "Only its likeliest places were calculated, so a lower one may have been missed. Only the nearest neighbours are listed, so longer bonds may be left out."], "caution": "Some of these results are doubtful; see the notes after them.", "values": {"host_band_gap_eV": 0.52, "stable_charges": [0], "further_charges_may_be_stable": true, "transition_levels": [], "formation_energy_with_fermi_level_at_valence_band_top_eV": {"0": 1.86}, "formation_energy_with_fermi_level_in_mid_gap_eV": 1.86, "growth_for_these_energies": {"chemical_potentials_from_elements_at_0_K_eV": {"O": -0.24}, "in_equilibrium_with": ["the phases into which the crystal would decompose, in its place", "elemental Au", "solid Au₂O₃ from the Materials Project"]}}, "structure": {"cell": {"a": 5.394, "b": 9.218, "c": 6.471, "beta": 105.76}, "sites": [["Au", "4g", 0, 0.1813, 0], ["Sb", "4h", 0, 0.34, 0.5], ["O", "4i", 0.4458, 0, 0.6832], ["O", "8j", 0.1294, 0.1893, 0.329]], "relaxed_in": "r²SCAN", "starting_structure": "a calculated one from the Open Quantum Materials Database"}, "ground_state": {"method": "r²SCAN", "program": "our DFT code", "energy_above_hull_meV_per_atom": 40, "magnetic_order": "none"}, "notes_on_the_results": {"notes": ["The perfect crystal gains by a distortion that a defect or a carrier set off in another calculation, so it is probably unstable at 0 K, and these numbers are for the undistorted form.", "Aligned by the mean electrostatic potential, HSE06's valence-band top lies 0.40 eV below r²SCAN's, and its conduction-band bottom 0.11 eV above r²SCAN's, whose gap is 0.01 eV with the supercell's settings. Since its bands meet or nearly do, r²SCAN's edges needn't be the same states as HSE06's, so whatever rests on them is rough. Spin–orbit coupling is left out, and may narrow that gap by up to a few tenths of an eV. Unless it is said below, a deep level stays put while those edges move, so its depth changes by that edge's shift.", "The defect is neutral at every Fermi level, with no level in the gap.", "At a charge of 0, it has 1 O at 1.46 Å, and one O atom has moved 1.0 Å off its site.", "By these energies the crystal can't form from O₂ at 1000 K and 1 bar (−1.10 eV for O), so, of the growths that its competing phases allow, the one that needs the least of that gas is taken, whether or not it is the best. These energies put the crystal 40 meV per atom above its competing phases of other formulas, so it is taken as level with them, which narrows the chemical potentials' range or fixes them. From its element at 0 K, whatever else that would form, it costs 0.24 eV less.", "No run was made at a positive charge, since the search stops where PBEsol shows no level of the defect's own for more holes, so such a state isn't ruled out.", "The remaining notes are on the crystal's structure and ground state.", "The ground state's bands, in r²SCAN, touch or overlap only slightly, and that functional can close a real gap."]}, "run_times": {"this_property": ["Our DFT code, r²SCAN single point, 2 runs (10 atoms): 5 s (63 k-points) and 9 s (245 k-points) on 4 vCPUs.", "Our DFT code, r²SCAN single point with band energies, 5 runs (10 atoms): from 8 s (180 k-points, bands at 27 k-points) to 2.7 min (180 k-points, bands at 1,373 k-points) on 4 vCPUs, summing to 3.4 min.", "Our DFT code, HSE06 single point with band energies, 2 runs (10 atoms, 100 k-points): 52 s (bands at 4 k-points) and 2.2 min (bands at 5 k-points) on 16 vCPUs.", "Our DFT code, r²SCAN DFPT permittivity and Born charges with their ground state (10 atoms, 48 k-points): 2.4 min on 4 vCPUs (AMD EPYC 9R45).", "Our DFT code, HSE06 DFPT permittivity and Born charges with their ground state (10 atoms, 48 k-points): 12 min on 16 vCPUs (AMD EPYC).", "Our DFT code, r²SCAN DFPT Γ-point phonons with their ground state (10 atoms, 48 k-points): 20 s on 16 vCPUs (AMD EPYC).", "pydefect, finite-size charge corrections, 5 runs: 2 s each on 4 vCPUs, summing to 10 s.", "Its runs, timed or not, include those on the perfect crystal, and any on an element, but not those behind its hull of competing phases."]}}